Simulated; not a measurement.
{"defect": "a vacancy of O", "passivant": "H and F", "place": "0.2 Å into the amorphous InGaZnO₄ from interface 1, amorphous InGaZnO₄ under amorphous Al₂O₃", "stack": "amorphous Al₂O₃ on amorphous InGaZnO₄", "series": ["the passivants of one O vacancy (at O216, a vacancy of O) in a stack of amorphous Al₂O₃ on amorphous InGaZnO₄, by the passivant", "H and F at the O vacancy of amorphous InGaZnO₄ in a stack of amorphous Al₂O₃ on amorphous InGaZnO₄, by its depth at interface 1, amorphous InGaZnO₄ under amorphous Al₂O₃", "H and F, at the vacancy that O216 leaves in a stack of amorphous Al₂O₃ on amorphous InGa₃Zn₂O₈, and in stacks made from the same glass, by the channel's share of In among In and Ga"], "model": "The clean cell has 270 atoms and is 11.0 × 11.0 Å in the plane. It repeats 14 Å of amorphous InGaZnO₄ and 11 Å of amorphous Al₂O₃, with no vacuum. The periodic stack has 14 Å of amorphous InGaZnO₄ and 11 Å of amorphous Al₂O₃, with two abrupt interfaces and no hydrogen. Both glasses were melted and quenched together, with walls to keep their cations from mixing, on the learned potential NEP89, and then annealed on the learned potential PET-MAD, while a restraint kept the layers from polarising along the normal. This one was chosen from 8 that r²SCAN relaxed, by their energies, gaps, built-in fields and odd coordinations. r²SCAN aged it by keeping whichever of 630 local disturbances lowered it, and relaxed its atoms and its period at a fixed area. The disorder of so small a cell leaves a built-in field of about 0.4 V/nm in the amorphous InGaZnO₄, in r²SCAN. It is one model of many possible local structures.", "method": "Plane-wave PAW DFT in our DFT code, with waves that fade out about a cutoff of 510 eV and end at 561, the one k-point (¼, ¼, ¼) and 0.01 eV of Gaussian smearing. The meta-GGA r²SCAN and the screened hybrid HSE06 each relaxed all the atoms, at a fixed lattice. The learned potential PET-MAD, which knows no charge, relaxed 54 starts of the bare defect and 156 with the passivant, and proposed their forms. Rough neutral single points, and then the relaxed states' orbitals, suggested which charges could be stable with the Fermi level between about 0.0 and 4.2 eV on HSE06's scale below. No charge past ±4 was tried, nor past ±2 in a cell that differs from the clean one only by an O atom or an added H. r²SCAN relaxed the likeliest forms, and any that were built by rule, with the charge +2, +1 or 0 when bare and +2 or 0 with the passivant. In each charge that the bare defect or the passivated one held, it also relaxed any new form among the lowest two that another learned potential found from those forms and 32 or more distortions. For the bare and the passivated defect that search had two rounds, whose starts and forms are counted together, repeats included. The second had more and other distortions, and handed up to twice as many forms to r²SCAN. In the end, in the model of the images, one Gaussian and its dipole were replaced, unless that gave a lower energy, by three Gaussian charges of either sign, at the defect's centre and 4 Å above and below it, which add up to its own and are fitted to the far atoms' potential. The forms were then ranked again. HSE06 relaxed the lowest of them, and further starts. Each charge's lowest state was then solved again with a free spin and a search for lower electronic states. A charge counts only if it stays at the defect, and its periodic images are removed by this study's own solution of Komsa and Pasquarello's model for layered dielectrics. The single points are only of the charges that HSE06 holds. So small a cell can't show a shallow level. A layer's band edges are calculated apart, in the same functional on a k-mesh, and lined up by the potential at its inner atoms. They are the bulk material's, and lack a thin layer's confinement, though a monolayer's are those of the lone sheet. A crystal's have r²SCAN's shift from spin–orbit coupling, which nothing else has, and a glass's lie in the tails of its bands. No energy has vibrations or temperature.", "known_errors": "Against 10 measured activation energies of H₂'s reaction with dangling bonds and of the H's loss, with zero-point terms, HSE06 was 0.35 eV off on average (16% of their size). That missed our marks, but beat predicting no change between like cases. The others' mean misses were: HISS 0.36 eV (17%), r²SCAN 0.39 eV (18%). At the Si and Ge of a channel, its barriers counted from H₂ in the gas were on average 0.33 eV too low (21%), and its energies to free an H atom 0.48 eV too high (18%). Some of the measured barriers count from H₂ dissolved in the oxide, which could move that first error by 0.1 eV (6%) either way. Those are all in Si, SiGe, SiC or SiO₂, and no other material's, passivant's or step's energy was checked. r²SCAN's anharmonic X–H stretches were on average 2.6% from 12 measured ones, some of them on free surfaces. That failed our check, as it did no better between like cases than predicting no change. Against 10 measured levels of dangling bonds at Si and SiC under SiO₂, HSE06 was 0.58 eV off on average (28% of the gap). That failed our check, as it did no better between like cases than predicting no change. On Si its +1/0 levels were on average 0.31 eV too low (28%), and its 0/−1 levels 0.13 eV too high (12%). On SiC those of a C adatom over a second-layer C, which may not be the measured centre, were 2.01 eV too high (62%). Against 46 measured levels of main-group defects in bulk crystals, placed in the middle of such stacks' channels, HSE06 gave a value for 43, and was 0.13 eV off on average (7% of the gap). That missed our marks, but beat predicting no change between like cases. Against 24 measured levels of transition metals placed likewise, HSE06 was 0.18 eV off on average (13% of the gap). That passed our check. Against 9 measured levels in insulators, which are less surely assigned, HSE06 gave a value for 7, and was 0.54 eV off on average (8% of the insulator's calculated gap), mostly too low. That missed our marks, but beat predicting no change between like cases. Against 36 measured valence offsets at insulators, HSE06 was 0.73 eV off on average (36% of their size), mostly too low. That missed our marks, but beat predicting no change between like cases. HSE06's isotropic hyperfine couplings were a median of 22% from 9 measured ones. That missed our marks, but beat predicting no change between like cases. This stack's HSE06 barrier for holes from amorphous InGaZnO₄ into amorphous Al₂O₃, as a mean over its interfaces, is 1.21 eV (127%) under one laboratory's measurement, and has the opposite sign, so which side's band edge is the higher is probably wrong here. A 4×4 k-mesh moved r²SCAN's formation energies of seven defects by up to 0.03 eV (about 1%) in a stack on Si that is 12 Å wide, and a Si vacancy's by 0.18 eV (about 5%) in one of 11 Å. The search for forms had one round unless the method says two, and it can miss a lower one, above all in a glass. After one round, a harder search put some charge over 0.1 eV lower in r²SCAN in 18 of 70 random defects, by 0.55 eV on average (19% of those formation energies) and up to 1.3. After two, a third round did so in 8 of 50 others, by 0.47 eV on average (23% of those formation energies) and up to 1.0. A state with fewer than two unpaired electrons had our DFT code's light search for lower electronic states, and its standard one lowered none of 180 such states. In 139 defects, VASP's r²SCAN levels on the same structures differed by 0.02 eV on average (0.8% of the first layer's HSE06 gap). In 73 cases drawn at random, a wider search from another seed found a passivated form over 0.1 eV lower in r²SCAN for 21, by up to 3.44 eV (74% of its binding energy). In 69 cases, VASP's r²SCAN binding energy on the same structures differed by 0.03 eV on average (0.5%).", "notes": ["In HSE06 the valence band of amorphous Al₂O₃ reaches into the gap of amorphous InGaZnO₄, to 0.39 eV, so a level or a Fermi level under that lies in that band.", "Bare: In r²SCAN charge +2 lies 0.15 eV lower, by its relaxation alone, once the defect has moved to a site nearby, which isn't counted here.", "Bare: No vacancy was annealed. An ionic glass can close up around an ionised one, so charge +2 may reach lower forms, which would raise its levels. In two bulk cells of amorphous IGZO, anneals gained 0.5 to 0.9 eV, though much of that may have been the glass's own ageing.", "Bare: A level within about 1 eV of an edge of amorphous InGaZnO₄ may be that of a carrier which the glass traps by itself, beside the defect.", "Bare: At a level outside the gap of amorphous InGaZnO₄, one of the two charges would in time give its carrier to those bands. It stays at the defect here, since this thin cell's gap is wider or its own atoms hold it.", "With the passivant: Other charges were tried only in r²SCAN, which gave none that HSE06 took up. This cell can't show a shallow level."], "conventions": "Edges, levels and orbitals count from each functional's own valence edge of amorphous InGaZnO₄, where that layer comes nearest to the bare defect. A built-in field makes that edge vary with depth, which moves any energy that changes the charge. A binding energy is what it takes to remove the passivant, and a reaction energy is negative where passivation gives energy off. An energy at an edge or at mid-gap has the Fermi level there in amorphous InGaZnO₄, and each defect in its lowest held charge. Atoms keep their numbers in the clean stack, added ones follow those, and z runs across the layers. Each near atom is at its periodic image nearest the defect, so a bond may cross the cell's edge. An IAO charge is an atom's charge in our DFT code's intrinsic atomic orbitals.", "band_edges_eV": {"HSE06": {"amorphous InGaZnO₄": {"valence": 0.0, "conduction": 2.62}, "amorphous Al₂O₃": {"valence": 0.39, "conduction": 5.83}}, "HISS": {"amorphous InGaZnO₄": {"valence": 0.0, "conduction": 3.55}, "amorphous Al₂O₃": {"valence": 0.32, "conduction": 6.83}}, "TASK": {"amorphous InGaZnO₄": {"valence": 0.0, "conduction": 2.47}, "amorphous Al₂O₃": {"valence": 0.29, "conduction": 6.41}}, "r²SCAN": {"amorphous InGaZnO₄": {"valence": 0.0, "conduction": 1.51}, "amorphous Al₂O₃": {"valence": 0.36, "conduction": 4.73}}}, "binding_energy_eV": {"against a free H atom and a free F atom": {"with both in charge +2": {"HSE06": 7.99, "HISS": 8.16, "r²SCAN": 8.27}, "at the valence edge": {"HSE06": 7.99, "HISS": 8.16, "r²SCAN": 8.27}, "at mid-gap": {"HSE06": 7.99, "HISS": 8.16, "r²SCAN": 8.27}, "at the conduction edge": {"HSE06": 7.99, "HISS": 7.56, "r²SCAN": 8.27}}}, "reaction_energy_at_mid-gap_eV": {"exchanging atoms with H₂ molecules and F₂ molecules": {"HSE06": -4.94, "HISS": -5.25, "r²SCAN": -5.08}, "from HF": {"HSE06": -2.04, "HISS": -2.21, "r²SCAN": -2.26}}, "effect on the gap of amorphous InGaZnO₄": {"bare, it has the charge +2 across the gap, as a fixed charge or an ionised donor; with the passivant, it has the charge +2 across the gap, as a fixed charge or an ionised donor": ["HSE06", "r²SCAN"], "bare, it has a deep level in the gap; with the passivant, it has the charge +2 across the gap, as a fixed charge or an ionised donor": ["HISS"]}, "lowest_held_charges_as_the_Fermi_level_rises_through_that_gap": {"bare": {"HSE06": ["+2"], "HISS": ["+2", "0"], "TASK": ["+2", "0"], "r²SCAN": ["+2"]}, "passivated": {"HSE06": ["+2"], "HISS": ["+2"], "r²SCAN": ["+2"]}}, "charge_transition_levels_eV": {"bare": {"+2/+1, which are never the lowest together in HSE06": {"HSE06": 3.16, "HISS": 3.81, "TASK": 2.18, "r²SCAN": 2.18}, "+2/0": {"HSE06": 2.64, "HISS": 3.26, "TASK": 1.74, "r²SCAN": 1.7}, "+1/0, which are never the lowest together in HSE06": {"HSE06": 2.12, "HISS": 2.7, "TASK": 1.31, "r²SCAN": 1.23}}, "passivated": "No deep level was found."}, "agreement_of_the_functionals": {"spread_of_the_binding_energy_at_mid-gap": "0.28 eV, or 4% of HSE06's binding energy", "all_give_the_reaction_with_the_elements_one_sign": true, "all_give_one_effect_on_the_gap": false}, "bare_at_mid-gap_in_HSE06": [{"charge": "+2", "net_spin_moment_mu_B": 0, "atoms": [{"atom": "Ga11", "bonds_angstrom": {"O193": 1.777, "O106": 1.816, "O101": 1.883, "O264": 1.953}, "bond_angles_degrees": [85.1, 98.5, 103.3, 112.0, 124.3, 126.9], "iao_charge": 1.14, "iao_charge_in_the_clean_stack": 1.11}, {"atom": "Al179", "bonds_angstrom": {"O112": 1.732, "O134": 1.75, "O106": 1.793, "O62": 1.801}, "bond_angles_degrees": [95.5, 100.8, 101.9, 106.8, 115.6, 136.3], "iao_charge": 1.3, "iao_charge_in_the_clean_stack": 1.26}, {"atom": "Zn47", "bonds_angstrom": {"O246": 1.843, "O226": 1.965, "O266": 2.068, "O268": 2.097}, "bond_angles_degrees": [78.0, 88.2, 105.6, 111.3, 119.2, 134.7], "iao_charge": 1.53, "iao_charge_in_the_clean_stack": 1.54}, {"atom": "Zn44", "bonds_angstrom": {"O193": 1.899, "O74": 1.93, "O138": 2.016, "O104": 2.104}, "bond_angles_degrees": [85.8, 88.2, 93.9, 107.2, 133.5, 136.5], "iao_charge": 1.52, "iao_charge_in_the_clean_stack": 1.52}, {"atom": "O264", "bonds_angstrom": {"Al178": 1.825, "Ga14": 1.876, "Ga11": 1.953}, "bond_angles_degrees": [86.1, 123.8, 149.7], "iao_charge": -0.84, "iao_charge_in_the_clean_stack": -0.95}], "distances_across_the_defect_angstrom": {"Ga11–Al179": 3.37, "Al179–Zn47": 4.3, "Ga11–Zn47": 4.57}, "new_bonds_angstrom": {"Ga11–O264": 1.95, "Zn44–O104": 2.1, "Zn47–O268": 2.1}, "broken_bonds_angstrom": {"Zn44–O264": 2.93}, "largest_move_of_a_host_atom_angstrom": {"within 5 Å": 0.8, "beyond": 0.62}, "included_correction_for_periodic_images_eV": 0.33}], "passivated_in_HSE06": [{"charge": "+2", "net_spin_moment_mu_B": 0, "atoms": [{"atom": "H271", "bonds_angstrom": {"O117": 0.964}, "iao_charge": 0.37}, {"atom": "F272", "bonds_angstrom": {"Ga11": 1.92, "Al179": 2.125}, "bond_angles_degrees": [92.2], "iao_charge": -0.53}, {"atom": "Ga11", "bonds_angstrom": {"O193": 1.779, "O106": 1.824, "O101": 1.855, "F272": 1.92}, "bond_angles_degrees": [84.4, 95.5, 107.0, 112.4, 123.0, 123.8], "iao_charge": 1.18, "iao_charge_in_the_clean_stack": 1.11}, {"atom": "Al179", "bonds_angstrom": {"O112": 1.747, "O134": 1.797, "O62": 1.808, "O106": 1.847, "F272": 2.125}, "iao_charge": 1.31, "iao_charge_in_the_clean_stack": 1.26}, {"atom": "Zn47", "bonds_angstrom": {"O246": 1.87, "O226": 2.004, "O266": 2.038, "O268": 2.242}, "bond_angles_degrees": [74.6, 85.4, 102.6, 108.5, 124.2, 126.4], "iao_charge": 1.55, "iao_charge_in_the_clean_stack": 1.54}, {"atom": "In31", "bonds_angstrom": {"O130": 1.987, "O70": 2.058, "O112": 2.086, "O206": 2.151}, "bond_angles_degrees": [87.7, 94.2, 98.4, 98.6, 115.2, 148.8], "iao_charge": 1.26, "iao_charge_in_the_clean_stack": 1.25}, {"atom": "O117", "bonds_angstrom": {"H271": 0.964, "Ga8": 1.942, "In25": 2.269}, "bond_angles_degrees": [105.2, 107.4, 111.8], "iao_charge": -0.71, "iao_charge_in_the_clean_stack": -0.82}], "distances_across_the_defect_angstrom": {"Ga11–Al179": 2.92, "Ga11–Zn47": 3.84, "Al179–Zn47": 4.0}, "new_bonds_angstrom": {"Ga11–F272": 1.92, "Zn47–O268": 2.24, "O117–H271": 0.96, "Al179–F272": 2.12}, "broken_bonds_angstrom": {"In31–O117": 2.58}, "largest_move_of_a_host_atom_angstrom": {"within 5 Å": 0.34, "beyond": 0.13}, "included_correction_for_periodic_images_eV": 0.27, "near_atoms_angstrom": {"O106": [0.56, -0.41, 0.46], "Ga11": [-1.22, -0.76, 0.26], "Al179": [0.68, 1.43, 0.62], "F272": [-1.42, 1.14, 0.41], "O112": [0.86, 1.9, -1.06], "O193": [-1.93, -1.41, -1.24], "In31": [2.0, 0.4, -1.95], "O134": [2.28, 1.19, 1.4], "O101": [-1.89, -1.14, 1.94], "In25": [2.07, -1.56, 1.5], "O70": [0.92, -1.12, -2.82], "O62": [0.21, 2.89, 1.56], "O117": [3.0, -1.53, -0.57], "H271": [2.78, -2.39, -0.96], "O215": [-1.44, 1.47, 3.27], "Zn47": [-3.1, 2.57, -0.05], "O130": [3.71, 1.03, -1.17], "O266": [-1.8, 3.32, -1.43], "Al192": [-1.39, 3.11, 2.42], "O225": [2.27, -3.67, 1.18], "O206": [2.19, 1.27, -3.91], "O226": [-3.07, 3.05, 1.9], "O246": [-4.46, 1.66, -0.94], "In39": [2.15, -2.69, -3.59], "Ga8": [4.92, -1.33, -0.34], "O102": [2.52, -4.13, -2.03], "Ga7": [2.54, -4.77, -0.26], "O268": [-3.9, 4.66, 0.06]}}], "hydrogen's_vibrations_in_r²SCAN": {"charge": "+2", "stretches_with_only_that_bond's_atoms_moving_per_cm": [{"bond": "O117–H271", "length_angstrom": 0.968, "with_H": {"harmonic": 3669, "anharmonic_fundamental": 3459}, "with_D": {"harmonic": 2671, "anharmonic_fundamental": 2560}}]}, "higher_forms_with_the_passivant": {"charge +2": {"HSE06": [{"eV_higher": 0.07, "net_spin_moment_mu_B": 0, "new_bonds_angstrom": {"Ga11–O264": 2.06, "Zn44–O104": 2.17, "Zn47–F272": 2.16, "O117–H271": 0.96, "Al179–F272": 1.91}, "broken_bonds_angstrom": {"In31–O117": 2.56, "Zn44–O264": 2.84}}], "r²SCAN": [{"eV_higher": 0.37, "net_spin_moment_mu_B": 0, "new_bonds_angstrom": {"Ga11–O264": 2.1, "Zn44–O104": 2.2, "Zn47–F272": 2.16, "O117–H271": 0.97, "Al179–F272": 1.92}, "broken_bonds_angstrom": {"In31–O117": 3.1, "In36–O70": 2.75, "Zn44–O264": 2.77}}, {"eV_higher": 0.44, "net_spin_moment_mu_B": 0, "new_bonds_angstrom": {"Ga11–F272": 1.88, "In36–O64": 2.35, "Zn47–O268": 2.23, "Zn47–F272": 2.13, "O70–H271": 0.97}, "broken_bonds_angstrom": {"In22–O64": 2.83, "In36–O70": 3.35}}, {"eV_higher": 0.92, "net_spin_moment_mu_B": 0, "new_bonds_angstrom": {"Ga11–O264": 1.99, "Zn44–O104": 2.1, "O106–H271": 0.98, "Al179–F272": 1.86}, "broken_bonds_angstrom": {"Zn44–O264": 2.95}}]}}, "charges_tried_and_not_held_with_the_passivant": {"r²SCAN": {"0": "an electron lay in the stack's own empty states, wholly or in part"}}, "run_times": ["r²SCAN relaxation in our DFT code, 32 runs (269 to 271 atoms): 71 to 733 s each on 16 vCPUs (AMD EPYC, Intel Xeon).", "search of the defect's forms with the learned potential PET-MAD, 4 runs (269 to 271 atoms): 302 to 1,330 s each on 16 vCPUs (AMD EPYC).", "r²SCAN single point with a search for lower states in our DFT code, 6 runs (269 to 271 atoms): 135 to 387 s each on 16 vCPUs (AMD EPYC).", "r²SCAN rough single points on the proposed forms in our DFT code, 10 runs (269 to 271 atoms): 45 to 253 s each on 16 vCPUs (AMD EPYC, Intel Xeon).", "relaxations with a learned potential, and not DFT, 8 runs (269 to 271 atoms): 7 to 18 s each on one shared H100.", "HSE06 relaxation in our DFT code, 6 runs (269 to 271 atoms): 17 to 32 s each on one H200.", "HSE06 single point with a search for lower states in our DFT code, 5 runs (269 to 271 atoms): 35 to 49 s each on one H200.", "HSE06 relaxation in our DFT code (269 atoms): 20 s on one H100.", "HSE06 single point with a search for lower states in our DFT code, 2 runs (269 to 271 atoms): 39 to 41 s each on one H100.", "r²SCAN single point with a search for lower states in our DFT code (271 atoms): 22 s on one H100.", "HISS single point with a search for lower states in our DFT code, 2 runs (269 atoms): 52 to 53 s each on one H200.", "HISS single point with a search for lower states in our DFT code, 3 runs (269 to 271 atoms): 54 to 71 s each on one H100.", "TASK single point with a search for lower states in our DFT code, 4 runs (269 to 270 atoms): 129 to 286 s each on 16 vCPUs (AMD EPYC, Intel Xeon).", "r²SCAN displacements of hydrogen in our DFT code (271 atoms): 536 s on 16 vCPUs (AMD EPYC 9755)."]}